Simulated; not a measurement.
{"formula": "BaTi4O9", "space_group": "Pmmn", "property": "the electronic and static permittivities, Born charges and optical vibrations at Γ", "method": {"name": "the dielectric response, starting from the crystal as relaxed in PBE", "program": "our DFT code", "run_in": "PBE", "as_run": ["Our DFT code calculated the response to a field and the vibrations at Γ by perturbation theory in PBE, for the relaxed crystal."], "by_quantity": ["birefringence: PBE, of the electrons alone, at long wavelengths; in size", "refractive index: PBE, of the electrons alone, at long wavelengths"], "in_general": "Perturbation theory gives the electronic permittivity and, except in most magnets, the Born charges. Where it can't take the ground state's functional, another stands in. Harmonic vibrations give the ions' part. Against measurements, r²SCAN's electronic permittivity was typically 5% off (HSE06's 2%), at worst 31% high or 66% low, and the top frequency 3%. Across 120 crystals, r²SCAN's static permittivity was typically 4% off below 20, and 21% above. Our DFT code gives the electrons' response and force constants. A repeat uses VASP. Our own scripts take slopes where runs give only forces or Berry phases, impose symmetry and sum rules, find the modes, and apply Gonze and Lee's formulas."}, "notes": ["Our DFT code calculated the response to a field and the vibrations at Γ by perturbation theory in PBE, for the relaxed crystal."], "structure": {"origin_choice": 2, "cell": {"a": 3.806, "b": 14.686, "c": 6.392}, "sites": [["Ba", "2a", 0.25, 0.25, 0.2189], ["Ti", "4e", 0.25, 0.5388, 0.6952], ["Ti", "4e", 0.25, 0.6282, 0.247], ["O", "2b", 0.25, 0.75, 0.164], ["O", "4e", 0.25, 0.0108, 0.347], ["O", "4e", 0.25, 0.0987, 0.7604], ["O", "4e", 0.25, 0.5972, 0.9356], ["O", "4e", 0.25, 0.6511, 0.5414]], "relaxed_in": "PBE", "starting_structure": "a calculated one from the Materials Project"}, "values": {"electronic_permittivity": 5.67, "static_permittivity": 68.0, "refractive_index": 2.382, "birefringence": 0.063, "lowest_optical_vibration_at_Γ_in_cm⁻¹": 39, "highest_vibration_at_Γ_without_the_longitudinal_shift_in_cm⁻¹": 846, "highest_vibration_at_Γ_with_the_longitudinal_shift_in_cm⁻¹": 907}, "notes_on_the_results": {"notes": ["Electronic permittivity ε∞, with the ions held: 5.78 along a, 5.48 along b and 5.75 along c, with a mean of 5.67. Well below the gap and above the vibrations, the mean gives a refractive index of 2.382, and the birefringence is 0.063.", "Born charges in e, as means over directions, with their range over an element's sites: Ba +2.95, Ti +5.03 to +6.45, O −3.23 to −2.69.", "Static permittivity, with the ions free and the cell held: 94.2 along a, 48.4 along b and 61.4 along c, with a mean of 68.0. Of the 62.3 that the ions add to the mean, 13.0 comes from the vibration at 105 cm⁻¹ (kinetic energy 71% Ti and 29% O), 9.72 from that at 52 cm⁻¹ (68% Ba, 19% O and 13% Ti) and 8.21 from that at 48 cm⁻¹ (70% Ba, 17% O and 13% Ti). The polar vibrations' mean frequency, weighted by what each adds and taken over inverse squares, is 76 cm⁻¹.", "Optical vibrations at Γ, without the longitudinal shift, run from 39 to 846 cm⁻¹, and number 81. The lowest one's kinetic energy is 93% Ba, and the highest one's 89% O and 11% Ti. With the field that a long polar wave brings, the highest frequency in any direction is 907 cm⁻¹, and that vibration's kinetic energy is 80% O and 20% Ti."]}, "run_times": {"this_calculation": ["Our DFT code, PBE DFPT Γ-point phonons, permittivity and Born charges with their ground state (28 atoms, 24 k-points, 288-point k-mesh for the field's response in a reduced basis): 6.2 min on 16 vCPUs (AMD EPYC)."]}}